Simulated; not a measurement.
{"material": "monolayer HfSe₂ on IrO₂(110)", "family": "contacts to monolayer semiconductors", "design": {"channel": "HfSe2", "contact": "IrO2", "face": null}, "system": "monolayer HfSe₂ on IrO₂(110)", "channel": "HfSe₂", "contact": "IrO₂", "contact_structure": "rutile", "contact_face": "(110)", "method": "One unstrained sheet on a slab of the contact, relaxed in r²SCAN+rVV10 by our DFT code, with 0.1 eV of Gaussian smearing, from a structure that the learned potential PET-MAD had chosen and relaxed. The free sheet's HSE06 band edges, with spin–orbit shifts from r²SCAN in VASP, are placed by the electrostatic potential at the sheet's innermost atoms. The values are the cells' weighted mean.", "check_against_measurements": {"summary": "Against published spectra of 18 monolayers on clean conductors (such as those of Bruix et al.), hole barriers were 0.20 eV off (root mean square, and 0.64 at worst), and the change from one channel to another 0.13 eV off, while three monolayer transistors' electron barriers (Xing et al. and Liu et al.) were 0.16 to 0.63 eV under the calculated ones. The change from one contact to another is much less sure: in those spectra it was 0.23 eV off, no better than predicting no change (0.20), and in devices, mostly of thicker flakes that were calculated as one sheet, it was 0.34 eV off against 0.42, a gain that rests on one laboratory's series, with only 5 of 14 large calculated changes measured at half their size or more. One more measured contact gave no result, as its relaxation didn't settle. A later comparison, with one spectrum each of MoSSe, WSSe, PtTe₂, phosphorene, arsenene and PbI₂ (such as that of Sakano et al.), was worse: their hole barriers were 0.38 eV off (0.73 for phosphorene), and a change of channel 0.41 eV, against 0.73 for predicting none. Beyond those, only the dichalcogenides of Mo and W, PtSe₂, InSe and GaSe were compared. The other properties, the metallic compounds and most of the other contacts weren't.", "properties": {"electron barrier": {"bar": "missed, with an error of 0.23 eV in a change of contact in spectra, against 0.20 for predicting no change, though it met the bar in devices and, over all the spectra, for a change of channel", "least_change_taken_as_resolved": "0.45 eV"}, "hole barrier": {"bar": "missed, with an error of 0.23 eV in a change of contact in spectra, against 0.20 for predicting no change, though it met the bar in devices and, over all the spectra, for a change of channel", "least_change_taken_as_resolved": "0.45 eV"}}, "failed": {"a barrier's change between two contacts, against spectra": "an error in a change of 0.23 eV, against a bar of 0.40 and 0.20 for predicting no change, though it beat that against devices"}}, "limits": "This is an ideal, clean and static contact to an undoped sheet, unlike a metal that is evaporated straight onto one. The free sheet's edges are moved rigidly, which leaves out the contact's screening of the gap and the mixing of their states. Barriers read from transistors can be far lower. Only pure Fe, Co and Ni have spin, and no charge density wave is looked for. The sheet can shift one thin slab's work function by up to about 0.3 eV.", "definitions": "The electron barrier is the sheet's conduction edge less the Fermi level, and the hole barrier the Fermi level less its valence edge. The spacing is between the two facing planes of atoms. The work of separation parts the two without letting either relax.", "free_sheet": {"structure": "1T", "lattice_A": [3.754, 3.754], "ionisation_energy_eV": 5.908, "electron_affinity_eV": 4.772}, "values": {"electron_barrier_eV": 0.867, "hole_barrier_eV": 0.269, "work_function_of_slab_underside_eV": 6.018, "vacuum_level_change_on_adding_sheet_eV": -0.412, "rigid_work_of_separation_J_per_m2": 0.407, "spacing_between_outer_planes_A": 2.248}, "cells": [{"contact_thickness": "9 planes", "contact_strains": [0.0282, -0.0099], "area_A2": 122.08, "weight": 0.5, "values": {"electron_barrier_eV": 0.859, "hole_barrier_eV": 0.277, "work_function_of_slab_underside_eV": 6.012, "vacuum_level_change_on_adding_sheet_eV": -0.414, "rigid_work_of_separation_J_per_m2": 0.403, "spacing_between_outer_planes_A": 2.256}, "largest_force_eV_per_A": 0.028, "structure_from_learned_potential": {"cell_A": [[-0.0, 6.503, 0.0], [-18.772, 0.0, 0.0], [0.0, 0.0, 28.258]], "symbols": ["Hf", "Se", "Se", "Hf", "Se", "Se", "Hf", "Se", "Se", "Hf", "Se", "Se", "Hf", "Se", "Se", "Hf", "Se", "Se", "Hf", "Se", "Se", "Hf", "Se", "Se", "Hf", "Se", "Se", "Hf", "Se", "Se", "O", "O", "O", "O", "O", "O", "O", "O", "O", "O", "O", "O", "O", "O", "O", "O", "O", "O", "Ir", "Ir", "Ir", "Ir", "Ir", "Ir", "Ir", "Ir", "Ir", "Ir", "Ir", "Ir", "O", "O", "O", "O", "O", "O", "O", "O", "O", "O", "O", "O", "O", "O", "O", "O", "O", "O", "O", "O", "O", "O", "O", "O", "Ir", "Ir", "Ir", "Ir", "Ir", "Ir", "Ir", "Ir", "Ir", "Ir", "Ir", "Ir", "O", "O", "O", "O", "O", "O", "O", "O", "O", "O", "O", "O", "O", "O", "O", "O", "O", "O", "O", "O", "O", "O", "O", "O", "Ir", "Ir", "Ir", "Ir", "Ir", "Ir", "Ir", "Ir", "Ir", "Ir", "Ir", "Ir", "O", "O", "O", "O", "O", "O"], "positions_A": [[-17.521, 0.582, 19.662], [-17.516, 2.737, 21.248], [-15.644, 1.692, 18.124], [-19.389, 3.827, 19.705], [-19.392, 6.01, 21.233], [-17.515, 4.907, 18.139], [-13.767, 0.582, 19.659], [-13.769, 2.737, 21.246], [-11.883, 1.675, 18.126], [-15.643, 3.842, 19.704], [-15.642, 6.022, 21.231], [-13.77, 4.907, 18.137], [-10.012, 0.567, 19.666], [-10.021, 2.721, 21.251], [-8.124, 1.652, 18.133], [-11.898, 3.828, 19.7], [-11.893, 6.01, 21.229], [-10.01, 4.882, 18.15], [-6.257, 0.554, 19.678], [-6.257, 2.712, 21.258], [-4.384, 1.651, 18.134], [-8.139, 3.8, 19.712], [-8.139, 5.992, 21.234], [-6.256, 4.864, 18.159], [-2.502, 0.567, 19.671], [-2.494, 2.722, 21.253], [-0.629, 1.674, 18.129], [-4.376, 3.8, 19.713], [-4.376, 5.992, 21.236], [-2.501, 4.883, 18.154], [-0.002, -0.043, 15.696], [-3.129, 0.028, 15.693], [-6.256, 0.062, 15.693], [-9.384, 0.028, 15.692], [-12.511, -0.044, 15.696], [-15.642, -0.077, 15.698], [-17.208, 4.481, 14.591], [-1.563, 4.497, 14.596], [-4.692, 4.513, 14.601], [-7.823, 4.513, 14.601], [-10.953, 4.497, 14.596], [-14.081, 4.481, 14.59], [-17.209, 1.98, 14.604], [-1.567, 1.996, 14.594], [-4.694, 2.012, 14.588], [-7.82, 2.012, 14.588], [-10.948, 1.996, 14.594], [-14.077, 1.98, 14.604], [-0.0, 3.238, 14.477], [-3.129, 3.256, 14.476], [-6.257, 3.264, 14.479], [-9.386, 3.256, 14.476], [-12.514, 3.238, 14.477], [-15.644, 3.23, 14.482], [-17.207, -0.019, 14.544], [-1.564, -0.004, 14.541], [-4.692, 0.011, 14.541], [-7.821, 0.011, 14.541], [-10.95, -0.004, 14.541], [-14.078, -0.019, 14.543], [0.0, 0.0, 13.282], [-3.129, 0.0, 13.282], [-6.257, 0.0, 13.282], [-9.386, 0.0, 13.282], [-12.515, 0.0, 13.282], [-15.644, 0.0, 13.282], [0.0, 3.252, 12.564], [-3.129, 3.252, 12.564], [-6.257, 3.252, 12.564], [-9.386, 3.252, 12.564], [-12.515, 3.252, 12.564], [-15.644, 3.252, 12.564], [-17.208, 1.244, 11.329], [-1.564, 1.244, 11.329], [-4.693, 1.244, 11.329], [-7.822, 1.244, 11.329], [-10.95, 1.244, 11.329], [-14.079, 1.244, 11.329], [-17.208, 5.259, 11.329], [-1.564, 5.259, 11.329], [-4.693, 5.259, 11.329], [-7.822, 5.259, 11.329], [-10.95, 5.259, 11.329], [-14.079, 5.259, 11.329], [0.0, 0.0, 11.332], [-3.129, 0.0, 11.332], [-6.257, 0.0, 11.332], [-9.386, 0.0, 11.332], [-12.515, 0.0, 11.332], [-15.644, 0.0, 11.332], [-17.208, 3.252, 11.332], [-1.564, 3.252, 11.332], [-4.693, 3.252, 11.332], [-7.822, 3.252, 11.332], [-10.95, 3.252, 11.332], [-14.079, 3.252, 11.332], [0.0, 3.252, 10.083], [-3.129, 3.252, 10.083], [-6.257, 3.252, 10.083], [-9.386, 3.252, 10.083], [-12.515, 3.252, 10.083], [-15.644, 3.252, 10.083], [0.0, 0.0, 9.402], [-3.129, 0.0, 9.402], [-6.257, 0.0, 9.402], [-9.386, 0.0, 9.402], [-12.515, 0.0, 9.402], [-15.644, 0.0, 9.402], [-17.208, 4.495, 8.054], [-1.564, 4.495, 8.054], [-4.693, 4.495, 8.054], [-7.822, 4.495, 8.054], [-10.95, 4.495, 8.054], [-14.079, 4.495, 8.054], [-17.208, 2.008, 8.054], [-1.564, 2.008, 8.054], [-4.693, 2.008, 8.054], [-7.822, 2.008, 8.054], [-10.95, 2.008, 8.054], [-14.079, 2.008, 8.054], [0.0, 3.252, 8.155], [-3.129, 3.252, 8.155], [-6.257, 3.252, 8.155], [-9.386, 3.252, 8.155], [-12.515, 3.252, 8.155], [-15.644, 3.252, 8.155], [-17.208, 0.0, 8.155], [-1.564, 0.0, 8.155], [-4.693, 0.0, 8.155], [-7.822, 0.0, 8.155], [-10.95, 0.0, 8.155], [-14.079, 0.0, 8.155], [0.0, 0.0, 7.0], [-3.129, 0.0, 7.0], [-6.257, 0.0, 7.0], [-9.386, 0.0, 7.0], [-12.515, 0.0, 7.0], [-15.644, 0.0, 7.0]]}, "structure_after_dft": {"cell_A": [[-0.0, 6.503, 0.0], [-18.772, 0.0, 0.0], [0.0, 0.0, 28.258]], "symbols": ["Hf", "Se", "Se", "Hf", "Se", "Se", "Hf", "Se", "Se", "Hf", "Se", "Se", "Hf", "Se", "Se", "Hf", "Se", "Se", "Hf", "Se", "Se", "Hf", "Se", "Se", "Hf", "Se", "Se", "Hf", "Se", "Se", "O", "O", "O", "O", "O", "O", "O", "O", "O", "O", "O", "O", "O", "O", "O", "O", "O", "O", "Ir", "Ir", "Ir", "Ir", "Ir", "Ir", "Ir", "Ir", "Ir", "Ir", "Ir", "Ir", "O", "O", "O", "O", "O", "O", "O", "O", "O", "O", "O", "O", "O", "O", "O", "O", "O", "O", "O", "O", "O", "O", "O", "O", "Ir", "Ir", "Ir", "Ir", "Ir", "Ir", "Ir", "Ir", "Ir", "Ir", "Ir", "Ir", "O", "O", "O", "O", "O", "O", "O", "O", "O", "O", "O", "O", "O", "O", "O", "O", "O", "O", "O", "O", "O", "O", "O", "O", "Ir", "Ir", "Ir", "Ir", "Ir", "Ir", "Ir", "Ir", "Ir", "Ir", "Ir", "Ir", "O", "O", "O", "O", "O", "O"], "positions_A": [[-17.515, 0.604, 19.502], [-17.517, 2.739, 21.116], [-15.639, 1.726, 17.957], [-19.387, 3.846, 19.574], [-19.398, 6.035, 21.069], [-17.509, 4.91, 18.006], [-13.764, 0.604, 19.502], [-13.762, 2.738, 21.116], [-11.896, 1.709, 17.955], [-15.639, 3.862, 19.586], [-15.639, 6.05, 21.083], [-13.77, 4.91, 18.005], [-10.009, 0.582, 19.479], [-10.008, 2.715, 21.098], [-8.136, 1.679, 17.951], [-11.891, 3.845, 19.574], [-11.88, 6.034, 21.068], [-10.017, 4.869, 17.982], [-6.253, 0.57, 19.465], [-6.253, 2.701, 21.088], [-4.37, 1.68, 17.951], [-8.134, 3.817, 19.557], [-8.127, 6.009, 21.047], [-6.253, 4.844, 17.965], [-2.497, 0.582, 19.479], [-2.498, 2.715, 21.098], [-0.61, 1.71, 17.954], [-4.373, 3.818, 19.557], [-4.379, 6.01, 21.047], [-2.49, 4.87, 17.982], [-0.004, -0.053, 15.715], [-3.128, 0.043, 15.714], [-6.258, 0.093, 15.716], [-9.388, 0.044, 15.714], [-12.511, -0.052, 15.715], [-15.644, -0.092, 15.718], [-17.207, 4.482, 14.57], [-1.562, 4.503, 14.582], [-4.691, 4.524, 14.604], [-7.823, 4.524, 14.604], [-10.953, 4.504, 14.582], [-14.08, 4.482, 14.57], [-17.21, 1.972, 14.602], [-1.568, 1.992, 14.58], [-4.694, 2.014, 14.564], [-7.82, 2.015, 14.564], [-10.947, 1.993, 14.58], [-14.077, 1.973, 14.602], [-0.001, 3.236, 14.512], [-3.129, 3.26, 14.511], [-6.257, 3.273, 14.512], [-9.386, 3.26, 14.511], [-12.514, 3.236, 14.512], [-15.644, 3.224, 14.514], [-17.208, -0.025, 14.553], [-1.564, -0.003, 14.549], [-4.693, 0.02, 14.551], [-7.822, 0.02, 14.551], [-10.95, -0.003, 14.548], [-14.079, -0.025, 14.552], [0.0, 0.0, 13.32], [-3.129, 0.0, 13.32], [-6.257, 0.0, 13.32], [-9.386, 0.0, 13.32], [-12.515, 0.0, 13.32], [-15.644, 0.0, 13.32], [0.0, 3.252, 12.601], [-3.129, 3.252, 12.601], [-6.257, 3.252, 12.601], [-9.386, 3.252, 12.601], [-12.515, 3.252, 12.601], [-15.644, 3.252, 12.601], [-17.208, 1.244, 11.373], [-1.564, 1.244, 11.373], [-4.693, 1.244, 11.373], [-7.822, 1.244, 11.373], [-10.95, 1.244, 11.373], [-14.079, 1.244, 11.373], [-17.208, 5.259, 11.373], [-1.564, 5.259, 11.373], [-4.693, 5.259, 11.373], [-7.822, 5.259, 11.373], [-10.95, 5.259, 11.373], [-14.079, 5.259, 11.373], [0.0, 0.0, 11.375], [-3.129, 0.0, 11.375], [-6.257, 0.0, 11.375], [-9.386, 0.0, 11.375], [-12.515, 0.0, 11.375], [-15.644, 0.0, 11.375], [-17.208, 3.252, 11.375], [-1.564, 3.252, 11.375], [-4.693, 3.252, 11.375], [-7.822, 3.252, 11.375], [-10.95, 3.252, 11.375], [-14.079, 3.252, 11.375], [0.0, 3.252, 10.138], [-3.129, 3.252, 10.138], [-6.257, 3.252, 10.138], [-9.386, 3.252, 10.138], [-12.515, 3.252, 10.138], [-15.644, 3.252, 10.138], [0.0, 0.0, 9.442], [-3.129, 0.0, 9.442], [-6.257, 0.0, 9.442], [-9.386, 0.0, 9.442], [-12.515, 0.0, 9.442], [-15.644, 0.0, 9.442], [-17.208, 4.495, 8.144], [-1.564, 4.495, 8.144], [-4.693, 4.495, 8.144], [-7.822, 4.495, 8.144], [-10.95, 4.495, 8.144], [-14.079, 4.495, 8.144], [-17.208, 2.008, 8.144], [-1.564, 2.008, 8.144], [-4.693, 2.008, 8.144], [-7.822, 2.008, 8.144], [-10.95, 2.008, 8.144], [-14.079, 2.008, 8.144], [0.0, 3.252, 8.221], [-3.129, 3.252, 8.221], [-6.257, 3.252, 8.221], [-9.386, 3.252, 8.221], [-12.515, 3.252, 8.221], [-15.644, 3.252, 8.221], [-17.208, 0.0, 8.221], [-1.564, 0.0, 8.221], [-4.693, 0.0, 8.221], [-7.822, 0.0, 8.221], [-10.95, 0.0, 8.221], [-14.079, 0.0, 8.221], [0.0, 0.0, 7.052], [-3.129, 0.0, 7.052], [-6.257, 0.0, 7.052], [-9.386, 0.0, 7.052], [-12.515, 0.0, 7.052], [-15.644, 0.0, 7.052]]}}, {"contact_thickness": "12 planes", "contact_strains": [0.0282, -0.0099], "area_A2": 122.08, "weight": 0.5, "values": {"electron_barrier_eV": 0.875, "hole_barrier_eV": 0.261, "work_function_of_slab_underside_eV": 6.024, "vacuum_level_change_on_adding_sheet_eV": -0.41, "rigid_work_of_separation_J_per_m2": 0.411, "spacing_between_outer_planes_A": 2.24}, "largest_force_eV_per_A": 0.01, "structure_from_learned_potential": {"cell_A": [[-0.0, 6.503, 0.0], [-18.772, 0.0, 0.0], [0.0, 0.0, 31.443]], "symbols": ["Hf", "Se", "Se", "Hf", "Se", "Se", "Hf", "Se", "Se", "Hf", "Se", "Se", "Hf", "Se", "Se", "Hf", "Se", "Se", "Hf", "Se", "Se", "Hf", "Se", "Se", "Hf", "Se", "Se", "Hf", "Se", "Se", "O", "O", "O", "O", "O", "O", "O", "O", "O", "O", "O", "O", "O", "O", "O", "O", "O", "O", "Ir", "Ir", "Ir", "Ir", "Ir", "Ir", "Ir", "Ir", "Ir", "Ir", "Ir", "Ir", "O", "O", "O", "O", "O", "O", "O", "O", "O", "O", "O", "O", "O", "O", "O", "O", "O", "O", "O", "O", "O", "O", "O", "O", "Ir", "Ir", "Ir", "Ir", "Ir", "Ir", "Ir", "Ir", "Ir", "Ir", "Ir", "Ir", "O", "O", "O", "O", "O", "O", "O", "O", "O", "O", "O", "O", "O", "O", "O", "O", "O", "O", "O", "O", "O", "O", "O", "O", "Ir", "Ir", "Ir", "Ir", "Ir", "Ir", "Ir", "Ir", "Ir", "Ir", "Ir", "Ir", "O", "O", "O", "O", "O", "O", "O", "O", "O", "O", "O", "O", "Ir", "Ir", "Ir", "Ir", "Ir", "Ir", "Ir", "Ir", "Ir", "Ir", "Ir", "Ir", "O", "O", "O", "O", "O", "O", "O", "O", "O", "O", "O", "O", "O", "O", "O", "O", "O", "O"], "positions_A": [[-18.168, 3.824, 22.892], [-18.163, 6.005, 24.42], [-16.282, 4.877, 21.338], [-20.037, 7.08, 22.851], [-20.04, 9.235, 24.438], [-18.154, 8.173, 21.318], [-14.41, 3.794, 22.897], [-14.408, 5.985, 24.42], [-12.526, 4.856, 21.343], [-16.282, 7.065, 22.855], [-16.29, 9.219, 24.439], [-14.396, 8.148, 21.319], [-10.647, 3.79, 22.898], [-10.648, 5.981, 24.421], [-8.77, 4.872, 21.34], [-12.528, 7.05, 22.862], [-12.529, 9.206, 24.443], [-10.653, 8.144, 21.32], [-6.887, 3.817, 22.894], [-6.892, 6.0, 24.423], [-5.013, 4.899, 21.329], [-8.773, 7.059, 22.859], [-8.766, 9.215, 24.441], [-6.899, 8.167, 21.32], [-3.142, 3.836, 22.894], [-3.14, 6.016, 24.423], [-1.268, 4.902, 21.327], [-5.02, 7.076, 22.854], [-5.014, 9.232, 24.439], [-3.142, 8.188, 21.317], [0.004, -0.048, 18.887], [-3.127, -0.08, 18.889], [-6.259, -0.042, 18.887], [-9.386, 0.029, 18.884], [-12.513, 0.061, 18.884], [-15.641, 0.024, 18.883], [-17.21, 4.495, 17.78], [-1.565, 4.48, 17.775], [-4.692, 4.481, 17.776], [-7.82, 4.497, 17.78], [-10.95, 4.512, 17.785], [-14.08, 4.511, 17.785], [-17.205, 1.995, 17.78], [-1.563, 1.979, 17.79], [-4.694, 1.981, 17.79], [-7.824, 1.997, 17.78], [-10.951, 2.012, 17.773], [-14.077, 2.011, 17.773], [0.001, 3.237, 17.658], [-3.128, 3.231, 17.662], [-6.257, 3.24, 17.658], [-9.385, 3.257, 17.657], [-12.514, 3.263, 17.66], [-15.643, 3.254, 17.657], [-17.207, -0.005, 17.731], [-1.564, -0.02, 17.734], [-4.692, -0.019, 17.734], [-7.821, -0.003, 17.731], [-10.95, 0.012, 17.731], [-14.078, 0.01, 17.731], [0.0, 0.0, 16.475], [-3.129, 0.0, 16.475], [-6.257, 0.0, 16.475], [-9.386, 0.0, 16.475], [-12.515, 0.0, 16.475], [-15.644, 0.0, 16.475], [0.0, 3.252, 15.741], [-3.129, 3.252, 15.741], [-6.257, 3.252, 15.741], [-9.386, 3.252, 15.741], [-12.515, 3.252, 15.741], [-15.644, 3.252, 15.741], [-17.208, 1.244, 14.526], [-1.564, 1.244, 14.526], [-4.693, 1.244, 14.526], [-7.822, 1.244, 14.526], [-10.95, 1.244, 14.526], [-14.079, 1.244, 14.526], [-17.208, 5.259, 14.526], [-1.564, 5.259, 14.526], [-4.693, 5.259, 14.526], [-7.822, 5.259, 14.526], [-10.95, 5.259, 14.526], [-14.079, 5.259, 14.526], [0.0, 0.0, 14.526], [-3.129, 0.0, 14.526], [-6.257, 0.0, 14.526], [-9.386, 0.0, 14.526], [-12.515, 0.0, 14.526], [-15.644, 0.0, 14.526], [-17.208, 3.252, 14.526], [-1.564, 3.252, 14.526], [-4.693, 3.252, 14.526], [-7.822, 3.252, 14.526], [-10.95, 3.252, 14.526], [-14.079, 3.252, 14.526], [0.0, 3.252, 13.28], [-3.129, 3.252, 13.28], [-6.257, 3.252, 13.28], [-9.386, 3.252, 13.28], [-12.515, 3.252, 13.28], [-15.644, 3.252, 13.28], [0.0, 0.0, 12.572], [-3.129, 0.0, 12.572], [-6.257, 0.0, 12.572], [-9.386, 0.0, 12.572], [-12.515, 0.0, 12.572], [-15.644, 0.0, 12.572], [-17.208, 4.495, 11.321], [-1.564, 4.495, 11.321], [-4.693, 4.495, 11.321], [-7.822, 4.495, 11.321], [-10.95, 4.495, 11.321], [-14.079, 4.495, 11.321], [-17.208, 2.008, 11.321], [-1.564, 2.008, 11.321], [-4.693, 2.008, 11.321], [-7.822, 2.008, 11.321], [-10.95, 2.008, 11.321], [-14.079, 2.008, 11.321], [0.0, 3.252, 11.326], [-3.129, 3.252, 11.326], [-6.257, 3.252, 11.326], [-9.386, 3.252, 11.326], [-12.515, 3.252, 11.326], [-15.644, 3.252, 11.326], [-17.208, 0.0, 11.326], [-1.564, 0.0, 11.326], [-4.693, 0.0, 11.326], [-7.822, 0.0, 11.326], [-10.95, 0.0, 11.326], [-14.079, 0.0, 11.326], [0.0, 0.0, 10.093], [-3.129, 0.0, 10.093], [-6.257, 0.0, 10.093], [-9.386, 0.0, 10.093], [-12.515, 0.0, 10.093], [-15.644, 0.0, 10.093], [0.0, 3.252, 9.398], [-3.129, 3.252, 9.398], [-6.257, 3.252, 9.398], [-9.386, 3.252, 9.398], [-12.515, 3.252, 9.398], [-15.644, 3.252, 9.398], [0.0, 0.0, 8.156], [-3.129, 0.0, 8.156], [-6.257, 0.0, 8.156], [-9.386, 0.0, 8.156], [-12.515, 0.0, 8.156], [-15.644, 0.0, 8.156], [-17.208, 3.252, 8.156], [-1.564, 3.252, 8.156], [-4.693, 3.252, 8.156], [-7.822, 3.252, 8.156], [-10.95, 3.252, 8.156], [-14.079, 3.252, 8.156], [-17.208, 1.244, 8.054], [-1.564, 1.244, 8.054], [-4.693, 1.244, 8.054], [-7.822, 1.244, 8.054], [-10.95, 1.244, 8.054], [-14.079, 1.244, 8.054], [-17.208, 5.259, 8.054], [-1.564, 5.259, 8.054], [-4.693, 5.259, 8.054], [-7.822, 5.259, 8.054], [-10.95, 5.259, 8.054], [-14.079, 5.259, 8.054], [0.0, 3.252, 7.0], [-3.129, 3.252, 7.0], [-6.257, 3.252, 7.0], [-9.386, 3.252, 7.0], [-12.515, 3.252, 7.0], [-15.644, 3.252, 7.0]]}, "structure_after_dft": {"cell_A": [[-0.0, 6.503, 0.0], [-18.772, 0.0, 0.0], [0.0, 0.0, 31.443]], "symbols": ["Hf", "Se", "Se", "Hf", "Se", "Se", "Hf", "Se", "Se", "Hf", "Se", "Se", "Hf", "Se", "Se", "Hf", "Se", "Se", "Hf", "Se", "Se", "Hf", "Se", "Se", "Hf", "Se", "Se", "Hf", "Se", "Se", "O", "O", "O", "O", "O", "O", "O", "O", "O", "O", "O", "O", "O", "O", "O", "O", "O", "O", "Ir", "Ir", "Ir", "Ir", "Ir", "Ir", "Ir", "Ir", "Ir", "Ir", "Ir", "Ir", "O", "O", "O", "O", "O", "O", "O", "O", "O", "O", "O", "O", "O", "O", "O", "O", "O", "O", "O", "O", "O", "O", "O", "O", "Ir", "Ir", "Ir", "Ir", "Ir", "Ir", "Ir", "Ir", "Ir", "Ir", "Ir", "Ir", "O", "O", "O", "O", "O", "O", "O", "O", "O", "O", "O", "O", "O", "O", "O", "O", "O", "O", "O", "O", "O", "O", "O", "O", "Ir", "Ir", "Ir", "Ir", "Ir", "Ir", "Ir", "Ir", "Ir", "Ir", "Ir", "Ir", "O", "O", "O", "O", "O", "O", "O", "O", "O", "O", "O", "O", "Ir", "Ir", "Ir", "Ir", "Ir", "Ir", "Ir", "Ir", "Ir", "Ir", "Ir", "Ir", "O", "O", "O", "O", "O", "O", "O", "O", "O", "O", "O", "O", "O", "O", "O", "O", "O", "O"], "positions_A": [[-18.162, 3.848, 22.735], [-18.149, 6.04, 24.225], [-16.288, 4.867, 21.141], [-20.035, 7.11, 22.66], [-20.032, 9.243, 24.277], [-18.17, 8.219, 21.112], [-14.404, 3.82, 22.719], [-14.395, 6.016, 24.198], [-12.524, 4.836, 21.12], [-16.281, 7.087, 22.63], [-16.278, 9.218, 24.256], [-14.409, 8.192, 21.105], [-10.643, 3.819, 22.719], [-10.652, 6.016, 24.197], [-8.759, 4.866, 21.14], [-12.524, 7.073, 22.606], [-12.524, 9.201, 24.243], [-10.638, 8.191, 21.105], [-6.885, 3.847, 22.735], [-6.898, 6.039, 24.224], [-5.006, 4.91, 21.167], [-8.766, 7.086, 22.629], [-8.769, 9.217, 24.255], [-6.876, 8.218, 21.111], [-3.137, 3.864, 22.748], [-3.137, 6.055, 24.242], [-1.269, 4.911, 21.167], [-5.012, 7.11, 22.659], [-5.015, 9.243, 24.277], [-3.137, 8.235, 21.116], [0.005, -0.056, 18.888], [-3.129, -0.095, 18.892], [-6.262, -0.054, 18.888], [-9.384, 0.046, 18.886], [-12.515, 0.097, 18.889], [-15.646, 0.043, 18.886], [-17.21, 4.505, 17.747], [-1.566, 4.482, 17.736], [-4.692, 4.482, 17.736], [-7.819, 4.506, 17.747], [-10.949, 4.529, 17.77], [-14.081, 4.529, 17.77], [-17.204, 1.99, 17.746], [-1.562, 1.968, 17.77], [-4.696, 1.968, 17.77], [-7.826, 1.991, 17.745], [-10.952, 2.014, 17.729], [-14.078, 2.014, 17.73], [0.001, 3.234, 17.682], [-3.129, 3.221, 17.684], [-6.258, 3.235, 17.682], [-9.386, 3.262, 17.681], [-12.515, 3.276, 17.683], [-15.643, 3.261, 17.681], [-17.208, -0.004, 17.718], [-1.564, -0.028, 17.723], [-4.693, -0.028, 17.723], [-7.822, -0.003, 17.718], [-10.95, 0.023, 17.72], [-14.079, 0.022, 17.72], [0.0, 0.0, 16.491], [-3.129, 0.0, 16.491], [-6.257, 0.0, 16.491], [-9.386, 0.0, 16.491], [-12.515, 0.0, 16.491], [-15.644, 0.0, 16.491], [0.0, 3.252, 15.769], [-3.129, 3.252, 15.769], [-6.257, 3.252, 15.769], [-9.386, 3.252, 15.769], [-12.515, 3.252, 15.769], [-15.644, 3.252, 15.769], [-17.208, 1.244, 14.558], [-1.564, 1.244, 14.558], [-4.693, 1.244, 14.558], [-7.822, 1.244, 14.558], [-10.95, 1.244, 14.558], [-14.079, 1.244, 14.558], [-17.208, 5.259, 14.558], [-1.564, 5.259, 14.558], [-4.693, 5.259, 14.558], [-7.822, 5.259, 14.558], [-10.95, 5.259, 14.558], [-14.079, 5.259, 14.558], [0.0, 0.0, 14.554], [-3.129, 0.0, 14.554], [-6.257, 0.0, 14.554], [-9.386, 0.0, 14.554], [-12.515, 0.0, 14.554], [-15.644, 0.0, 14.554], [-17.208, 3.252, 14.554], [-1.564, 3.252, 14.554], [-4.693, 3.252, 14.554], [-7.822, 3.252, 14.554], [-10.95, 3.252, 14.554], [-14.079, 3.252, 14.554], [0.0, 3.252, 13.325], [-3.129, 3.252, 13.325], [-6.257, 3.252, 13.325], [-9.386, 3.252, 13.325], [-12.515, 3.252, 13.325], [-15.644, 3.252, 13.325], [0.0, 0.0, 12.609], [-3.129, 0.0, 12.609], [-6.257, 0.0, 12.609], [-9.386, 0.0, 12.609], [-12.515, 0.0, 12.609], [-15.644, 0.0, 12.609], [-17.208, 4.495, 11.374], [-1.564, 4.495, 11.374], [-4.693, 4.495, 11.374], [-7.822, 4.495, 11.374], [-10.95, 4.495, 11.374], [-14.079, 4.495, 11.374], [-17.208, 2.008, 11.374], [-1.564, 2.008, 11.374], [-4.693, 2.008, 11.374], [-7.822, 2.008, 11.374], [-10.95, 2.008, 11.374], [-14.079, 2.008, 11.374], [0.0, 3.252, 11.378], [-3.129, 3.252, 11.378], [-6.257, 3.252, 11.378], [-9.386, 3.252, 11.378], [-12.515, 3.252, 11.378], [-15.644, 3.252, 11.378], [-17.208, 0.0, 11.378], [-1.564, 0.0, 11.378], [-4.693, 0.0, 11.378], [-7.822, 0.0, 11.378], [-10.95, 0.0, 11.378], [-14.079, 0.0, 11.378], [0.0, 0.0, 10.152], [-3.129, 0.0, 10.152], [-6.257, 0.0, 10.152], [-9.386, 0.0, 10.152], [-12.515, 0.0, 10.152], [-15.644, 0.0, 10.152], [0.0, 3.252, 9.452], [-3.129, 3.252, 9.452], [-6.257, 3.252, 9.452], [-9.386, 3.252, 9.452], [-12.515, 3.252, 9.452], [-15.644, 3.252, 9.452], [0.0, 0.0, 8.232], [-3.129, 0.0, 8.232], [-6.257, 0.0, 8.232], [-9.386, 0.0, 8.232], [-12.515, 0.0, 8.232], [-15.644, 0.0, 8.232], [-17.208, 3.252, 8.232], [-1.564, 3.252, 8.232], [-4.693, 3.252, 8.232], [-7.822, 3.252, 8.232], [-10.95, 3.252, 8.232], [-14.079, 3.252, 8.232], [-17.208, 1.244, 8.158], [-1.564, 1.244, 8.158], [-4.693, 1.244, 8.158], [-7.822, 1.244, 8.158], [-10.95, 1.244, 8.158], [-14.079, 1.244, 8.158], [-17.208, 5.259, 8.158], [-1.564, 5.259, 8.158], [-4.693, 5.259, 8.158], [-7.822, 5.259, 8.158], [-10.95, 5.259, 8.158], [-14.079, 5.259, 8.158], [0.0, 3.252, 7.061], [-3.129, 3.252, 7.061], [-6.257, 3.252, 7.061], [-9.386, 3.252, 7.061], [-12.515, 3.252, 7.061], [-15.644, 3.252, 7.061]]}}], "run_times": ["starting structure from the learned potential PET-MAD, 2 runs (138 to 174 atoms): 105 to 150 s each on 16 vCPUs (AMD EPYC).", "r²SCAN+rVV10 relaxation in our DFT code, 2 runs (138 to 174 atoms): 828 to 1,722 s each on 60 vCPUs (AMD EPYC).", "r²SCAN+rVV10 single point in our DFT code, 2 runs (138 to 174 atoms): 146 to 334 s each on 60 vCPUs (AMD EPYC).", "r²SCAN+rVV10 single points on the whole and its two parts in our DFT code, 2 runs (138 to 174 atoms): 327 to 583 s each on 60 vCPUs (AMD EPYC)."]}